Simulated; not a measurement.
{"formula": "Sr2TiO4", "space_group": "I4/mmm", "property": "an insulator's optical gap, which is its quasiparticle gap less the exciton's binding", "method": {"name": "G₀W₀ with the Bethe–Salpeter equation, starting from the crystal as relaxed in r²SCAN", "program": "dft", "as_run": ["Optical gap by G₀W₀ and the Bethe–Salpeter equation, in the DFT code, from r²SCAN's states on its structure from r²SCAN. Spin–orbit coupling, phonons and the ions' screening are left out."], "by_quantity": ["optical gap: G₀W₀ and the Bethe–Salpeter equation, for the lowest exciton, which may be dark or indirect; estimated for the indirect exciton, with the direct one at 3.65 eV"], "in_general": "The lowest singlet exciton's binding energy is taken off G₀W₀'s gap from r²SCAN. Spin–orbit coupling, phonons and the ions' screening are left out. The result missed 45 measured optical gaps above 3 eV by 0.4 eV on average, against HSE06's 0.8. It averaged 0.3 eV too low above 5 eV. Those tests extrapolated the basis, where this calculation takes the DFT code's correction for it, and their errors needn't hold where compact d or f levels form a band edge. The DFT code calculates the quasiparticle levels and solves the equation. Our own scripts extrapolate both in k-points, apply the DFT code's correction for the incomplete basis, subtract the binding from the gap, and use the Wannier–Mott formula for an exciton that is too wide.", "caveats": ["No parameter was fitted to measurement, but r²SCAN is G₀W₀'s usual start here because it came nearest to measured gaps in tests, which may have included this crystal."]}, "notes": ["Optical gap by G₀W₀ and the Bethe–Salpeter equation, in the DFT code, from r²SCAN's states on its structure from r²SCAN. Spin–orbit coupling, phonons and the ions' screening are left out."], "caution": "Some of these results are doubtful; see the notes after them.", "structure": {"cell": {"a": 3.889, "c": 12.586}, "sites": [["Sr", "4e", 0, 0, 0.3547], ["Ti", "2a", 0, 0, 0], ["O", "4c", 0, 0.5, 0], ["O", "4e", 0, 0, 0.1578]], "relaxed_in": "r²SCAN", "starting_structure": "a measured one from the Crystallography Open Database"}, "values": {"optical_gap_by_G₀W₀_and_the_Bethe–Salpeter_equation_in_eV": "3.36 (estimated for the indirect exciton, with the direct one at 3.65 eV)", "energy_of_the_lowest_direct_exciton_by_G₀W₀_and_the_Bethe–Salpeter_equation_in_eV": 3.65, "excess_of_the_least_direct_gap_over_the_band_gap_by_G₀W₀_before_the_exciton_in_eV": 0.28, "binding_energy_of_the_exciton_that_the_optical_gap_counts_in_eV": 0.43, "band_gap_by_G₀W₀_before_the_exciton_in_eV": 3.79, "is_found_to_have_a_dark_or_weak_lowest_exciton_with_no_bright_line_within_0.4_eV_(counted_as_no_if_its_brightness_isn't_calculated)": false}, "notes_on_the_results": {"notes": ["Band gap by G₀W₀: 3.79 eV, indirect, from the zone-boundary point k = (0.5, 0.5, 0) to Γ. The least direct gap is 4.08 eV, at Γ. Here k is in the reciprocal axes of the conventional cell.", "On r²SCAN's bands, all moved by one shift, the equation binds the lowest singlet exciton by 0.45 eV below the least direct gap, with an electronic permittivity of 4.22 in the random-phase approximation, after numerical corrections to the 0.46 and 0.45 eV that meshes of 243 and 576 k-points give. On G₀W₀'s own levels, by a run on a coarse mesh, that becomes 0.43 eV.", "The lowest singlet is dark, with an oscillator strength under 0.0001 per nm³. It sets the optical gap all the same, since it can still absorb a little, by itself or with a phonon. The first bright line lies about 21 meV above it.", "Optical gap: 3.36 eV, with a numerical error of about 0.25 eV. That error's share from the basis isn't measured for this crystal, but is taken as 40% of G₀W₀'s correction for it, and at least 0.25 eV. The optical gap is an estimate of the indirect exciton's energy. Only the direct exciton is calculated, which lies at 3.65 eV, and the indirect one is taken to be bound as strongly. A compact exciton gains less from an indirect gap, so the real edge may lie somewhat higher. Light makes an indirect exciton only with a phonon, so absorption begins weakly.", "The compact d levels of Ti converge very slowly with the basis in GW, so where they form a band edge, the gap rests on the DFT code's correction for that basis, and may be off by a few tenths of an eV. But its accuracy isn't established for Ti, where the error may be larger."], "on_the_method": {"caveats": ["The optical gap is an estimate of the indirect exciton's energy.", "The compact d levels of Ti converge very slowly with the basis in GW, so where they form a band edge, the gap rests on the DFT code's correction for that basis, and may be off by a few tenths of an eV. But its accuracy isn't established for Ti, where the error may be larger."], "uncertainty_of_the_calculation": {"optical gap": "0.25 eV"}}}, "run_times": {"this_calculation": ["G₀W₀@r²SCAN quasiparticle energies with their ground state, 2 runs (7 atoms, 244 bands, 100 eV screening cutoff): 31 s (32 k-points) and 85 s (75 k-points) on 4 vCPUs (AMD EPYC).", "G₀W₀@r²SCAN quasiparticle energies without the basis correction, with their ground state (7 atoms, 75 k-points, 244 bands, 100 eV screening cutoff): 18 s on 4 vCPUs (Intel Xeon).", "G₀W₀@r²SCAN quasiparticle energies with the basis correction, with their ground state (7 atoms, 75 k-points, 174 bands, 101 eV screening cutoff): 19 s on 4 vCPUs (Intel Xeon).", "r²SCAN single point with band energies, 3 runs (7 atoms): from 3 s (100 k-points, bands at 11 k-points) to 13 s (400 k-points, bands at 20 k-points) on 4 vCPUs, summing to 21 s.", "r²SCAN DFPT permittivity and Born charges with their ground state (7 atoms, 243 k-points, 400-point k-mesh for the field's response in a reduced basis, 1,176-point k-mesh for the sum of the electric susceptibility): 1.8 min on 16 vCPUs (Intel Xeon).", "BSE@r²SCAN singlet and triplet excitons with their ground state and RPA screening, 5 runs (7 atoms): from 4 s (75 k-points, 8 valence and 3 conduction bands, 76 empty bands in the screening, 50 eV screening cutoff) to 6.4 min (576 k-points, 8 valence and 3 conduction bands, 76 empty bands in the screening, 50 eV screening cutoff) on 16 vCPUs, summing to 8.2 min.", "BSE@G₀W₀@r²SCAN singlet exciton with its quasiparticle energies and ground state (7 atoms, 243 k-points, 8 valence and 3 conduction bands, 216 empty bands in the screening, 100 eV screening cutoff): 4.6 min on 16 vCPUs (AMD EPYC).", "Together these used 4.1 vCPU-hours."]}}